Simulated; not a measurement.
{"formula": "Sr3Au4Al7", "space_group": "C2/m", "property": "relaxed structure and formation energy", "method": {"name": "r²SCAN", "program": "our DFT code", "known_error": "On alloys and other crystals with few anions or none in our tests, it missed measured formation enthalpies by 0.05 eV per atom and volumes by 1.5% on average. Its competing phases and elements may have used any of our builds. Put on one zero, their energies agreed within 0.13 meV per atom in nine of ten, but about one magnetic run in fifty ended in another state."}, "notes": ["A learned potential took the relaxation's first steps, and DFT finished it. No distortion of lower symmetry was looked for, except any that an order of spins or orbitals brings, so the crystal may be unstable against one.", "The values with spin–orbit coupling rest on a further run, with no atom moved. All the others leave it out. In our tests on six compounds, our DFT code and VASP differed by 0.01 eV per atom on average in the coupling's effect on the formation energy.", "The hull is built from a list of measured and predicted phases of these elements, in the same method. Most of those were relaxed by a learned potential and then loosely by DFT, which in a few left the potential's cell as it was.", "In our tests the cohesive energies of 22 transition metals missed by 0.4 eV per atom on average, and a compound carries its elements' errors in proportion.", "The states at the Fermi level are averaged over about 0.1 eV.", "A label such as Sr1 counts that element's sites, in the structure's order.", "The formation energy is relative to fcc Sr (ferromagnetic in r²SCAN, unlike the real metal; the moments lower that metal by about 8 meV per Sr atom), fcc Au and fcc Al.", "Our list of phases has no other structure of this formula, so none was compared."], "values": {"formation_energy_eV_per_atom": -0.554, "energy_above_hull_meV_per_atom": 58, "cohesive_energy_eV_per_atom": 3.71, "band_gap_eV": 0.0, "states_at_fermi_level_per_eV_per_atom": 0.38, "unenhanced_sommerfeld_coefficient_mJ_per_K2_per_mol_of_atoms": 0.9, "density_g_per_cm3": 7.01, "volume_Å3_per_atom": 20.97, "magnetic_order": "none", "formation_energy_with_spin_orbit_eV_per_atom": -0.576, "band_gap_with_spin_orbit_eV": 0.0, "states_at_fermi_level_with_spin_orbit_per_eV_per_atom": 0.37, "dimensions_of_bonding": 3, "is_polar": false, "nearest_neighbours_Å": {"Au–Al": 2.62, "Sr–Au": 3.18}, "neighbours": {"Sr1": "6 Au (2 at 3.18 and 4 at 3.35 Å) and 10 Al (2 at 3.38, 4 at 3.58 and 4 at 3.69 Å)", "Sr2": "4 Au (2 at 3.18 and 2 at 3.28 Å) and 10 Al at 3.23 to 3.45 Å", "Au1": "6 Al at 2.64 to 2.78 Å and 3 Sr (1 at 3.18 and 2 at 3.28 Å)", "Au2": "5 Al (3 at 2.62, 1 at 2.85 and 1 at 2.91 Å) and 4 Sr (2 at 3.18 and 2 at 3.35 Å)", "Al1": "2 Au at 2.78 Å, 6 Al (2 at 2.90 and 4 at 3.00 Å) and 4 Sr at 3.43 Å", "Al2": "3 Au (2 at 2.62 and 1 at 2.85 Å), 3 Al (1 at 2.90 and 2 at 2.91 Å) and 4 Sr (2 at 3.24, 1 at 3.38 and 1 at 3.40 Å)", "Al3": "4 Au (2 at 2.64, 1 at 2.72 and 1 at 2.91 Å), 1 Al at 2.79 Å and 5 Sr (2 at 3.23, 1 at 3.45 and 2 at 3.58 Å) [2 more Al at 3.41 Å]", "Al4": "3 Au (1 at 2.62 and 2 at 2.75 Å), 5 Al (1 at 2.79, 2 at 2.91 and 2 at 3.00 Å) and 4 Sr (1 at 3.29, 1 at 3.35 and 2 at 3.69 Å)"}, "lowest_mixture_of_other_formulas": [{"formula": "SrAuAl3", "space_group": "I4mm", "share_of_atoms": 0.536, "formation_energy_eV_per_atom": -0.539, "structure_is_by_analogy": true}, {"formula": "SrAu2Al2", "space_group": "I4/mmm", "share_of_atoms": 0.357, "formation_energy_eV_per_atom": -0.701, "structure_is_from": "OQMD"}, {"formula": "SrAuAl", "space_group": "P2_13", "share_of_atoms": 0.107, "formation_energy_eV_per_atom": -0.682, "structure_is_from": "Alexandria"}], "energy_above_that_mixture_meV_per_atom": 58}, "structure": {"cell": {"a": 16.396, "b": 4.41, "c": 10, "beta": 125.71}, "sites": [["Sr", "2a", 0, 0, 0], ["Sr", "4i", 0.3032, 0, 0.3063], ["Au", "4i", 0.1215, 0, 0.8425], ["Au", "4i", 0.3421, 0, 0.7098], ["Al", "2c", 0, 0, 0.5], ["Al", "4i", 0.1421, 0, 0.4157], ["Al", "4i", 0.3215, 0, 0.98], ["Al", "4i", 0.4997, 0, 0.7038]], "relaxed_in": "r²SCAN", "before_relaxation": {"source": "a calculated one from the Alexandria database", "space_group": "C2/m", "cell": {"a": 16.487, "b": 4.447, "c": 10.021, "beta": 125.56}, "sites": [["Sr", "2a", 0, 0, 0], ["Sr", "4i", 0.3051, 0, 0.3071], ["Au", "4i", 0.1228, 0, 0.8443], ["Au", "4i", 0.3414, 0, 0.7114], ["Al", "2c", 0, 0, 0.5], ["Al", "4i", 0.1431, 0, 0.4194], ["Al", "4i", 0.3231, 0, 0.9778], ["Al", "4i", 0.4991, 0, 0.703]]}}, "notes_on_the_results": {"notes": ["No moments survive from a start with parallel spins."]}, "run_times": {"relaxation_and_ground_state": ["The learned potential PET-MAD, first guess at the structure, which DFT may not use (14 atoms): 9 s on 4 vCPUs (Intel Xeon).", "Our DFT code, r²SCAN single point, 2 runs (14 atoms): 16 s (135 k-points, light settings) and 19 s (40 k-points, spin-polarised) on 4 vCPUs (AMD EPYC).", "Our DFT code, r²SCAN single point, 2 runs (14 atoms): 10 s (135 k-points, spin-polarised, light settings) and 14 s (324 k-points) on 16 vCPUs (AMD EPYC).", "Our DFT code, r²SCAN relaxation (14 atoms, 135 k-points, 7 steps): 17 s on 16 vCPUs (AMD EPYC).", "Our DFT code, r²SCAN single point with band energies (14 atoms, 160 k-points, bands at 218 k-points): 19 s on 16 vCPUs (AMD EPYC).", "Our DFT code, r²SCAN single point with density of states (14 atoms, 81 k-points, 648-point k-mesh for the density of states): 12 s on 16 vCPUs (AMD EPYC).", "Our DFT code, r²SCAN+SOC single point with density of states (14 atoms, 81 k-points, 648-point k-mesh for the density of states): 52 s on 16 vCPUs (AMD EPYC).", "Together these used 36 vCPU-minutes."]}}